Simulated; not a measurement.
{"formula": "LiBaAsF6", "space_group": "P312", "property": "electric field gradients and quadrupole couplings", "method": {"name": "r²SCAN", "program": "dft", "known_error": "In our tests on 74 crystals, 83 quadrupole couplings of various elements lay typically 10% from the measured ones, and within 25% four times in five, though small ones can be far off."}, "notes": ["The gradients are for atoms at rest. Vzz is the tensor's principal value of largest size. A coupling is the size of eQVzz/h, for the isotope's tabulated quadrupole moment Q (Stone, IAEA, INDC(NDS)-0833, 2021).", "The remaining notes are on the crystal's structure and ground state.", "The gap of a halide in r²SCAN is typically 25 to 35% too narrow, by our tests."], "structure": {"cell": {"a": 5.388, "c": 5.624}, "sites": [["Li", "1a", 0, 0, 0], ["Ba", "1d", "1/3", "2/3", 0.5], ["As", "1e", "2/3", "1/3", 0], ["F", "6l", 0.3319, 0.0432, 0.7938]], "relaxed_in": "r²SCAN", "starting_structure": "a calculated one from the Alexandria database"}, "values": {"sites": {"Li": {"Vzz_1e21_V_per_m2": -0.039, "asymmetry": 0.0, "isotope": "7Li", "quadrupole_coupling_size_MHz": 0.038, "highest_NQR_line_MHz": 0.019}, "Ba": {"Vzz_1e21_V_per_m2": -6.81, "asymmetry": 0.0, "isotope": "137Ba", "quadrupole_coupling_size_MHz": 38.9, "highest_NQR_line_MHz": 19.4}, "As": {"Vzz_1e21_V_per_m2": 0.23, "asymmetry": 0.0, "Vzz_axis": "along c", "isotope": "75As", "quadrupole_coupling_size_MHz": 1.76, "highest_NQR_line_MHz": 0.881}, "F": {"Vzz_1e21_V_per_m2": 6.85, "asymmetry": 0.12}}}, "ground_state": {"method": "r²SCAN", "program": "dft", "energy_above_hull_meV_per_atom": 132, "magnetic_order": "none"}, "notes_on_the_results": {"notes": ["By Löwdin's projections, As's p orbital along the axis of Vzz holds 0.51 electrons, and the two across it 0.52 each on average. These counts move charge from anions to cations, so they compare only between sites with like neighbours, and to about 0.03 electron. In our tests an imbalance of under 0.2 electron followed the gradient poorly."]}, "run_times": {"this_property": ["r²SCAN single point with electric field gradients (9 atoms, 7×7×7 k-mesh): 5 s on 4 vCPUs (AMD EPYC).", "r²SCAN single point (9 atoms, 7×7×7 k-mesh): 6 s on 4 vCPUs (AMD EPYC).", "Together these used 44 vCPU-seconds."]}}